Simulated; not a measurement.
{"formula": "TlInMo2O8", "space_group": "Pnma", "property": "orbital make-up of the electronic states", "method": {"name": "r²SCAN, with Löwdin's projections of the states", "program": "our DFT code", "known_error": "In our tests on 61 crystals, our DFT code and VASP agreed within 0.05 eV on a centre and 1 point on a share nine times in ten, but another choice of orbitals often changes a share by 10 to 60% of itself, and typically moves a centre by 0.1 eV, or by 0.3 for an early metal's d and 0.7 for a metal's p."}, "notes": ["Our DFT code projects the states on free atoms' orbitals, made orthogonal by Löwdin's method, and our own script averages over energy, so counts and shares are approximate.", "A shell's centre is the mean energy of the middle 80% of its filled states, over all its element's atoms, and its marks are the means around their 10% and 90% points. Its count includes its share of the bonds, so a formally empty shell has one too.", "What a shell has below the lowest energy that is counted, as in the 2s bands of N, O and F, is left out, so its count can be short.", "Energies are from the valence-band top, and states are counted down to −12 eV, or −17 for Tl 6s and In 5s. A shell may have gaps between its marks, so its centre is a mean and needn't be a level. Weight in a distant band can pull a mark far out, and the centre too.", "The shares of the highest filled and the lowest empty state are means over any states that are degenerate with them. Those within 0.3 eV can differ, since a flatter band nearby can outweigh that state.", "The rest of the states lies in shells that aren't named, such as most elements' outer s, or in no orbital, as between the atoms. Most metals' empty p shells aren't projected on, so their neighbours' counts and shares take in part of that weight.", "These states are calculated without spin–orbit coupling, which would split In 5p and Tl 6p.", "The remaining notes are on the crystal's structure and ground state.", "In a wide-gap oxide of Ti, V, Nb, Ta, Mo or W, the gap in r²SCAN is typically 0 to 15% below the measured edge of absorption, by our tests."], "structure": {"cell": {"a": 15.113, "b": 5.873, "c": 8.946}, "sites": [["Tl", "4c", 0.1254, 0.25, 0.0675], ["In", "4c", 0.3885, 0.25, 0.192], ["Mo", "4c", 0.2182, 0.25, 0.4966], ["Mo", "4c", 0.4641, 0.25, 0.7874], ["O", "4c", 0.1374, 0.25, 0.3612], ["O", "4c", 0.3218, 0.25, 0.4014], ["O", "4c", 0.3607, 0.25, 0.7067], ["O", "4c", 0.4572, 0.25, 0.984], ["O", "8d", 0.0231, 0.0048, 0.7786], ["O", "8d", 0.2027, 0.5024, 0.605]], "relaxed_in": "r²SCAN", "starting_structure": "a calculated one from the Materials Project"}, "values": {"filled_shells": {"Tl 6s": {"electrons_per_atom": 1.9, "centre_eV": -1.8, "lower_mark_eV": -4.5, "upper_mark_eV": -0.2}, "Tl 6p": {"electrons_per_atom": 0.4, "centre_eV": -2.26, "lower_mark_eV": -4.2, "upper_mark_eV": -0.6}, "In 5s": {"electrons_per_atom": 0.5, "centre_eV": -5.37, "lower_mark_eV": -5.6, "upper_mark_eV": -2.9}, "In 5p": {"electrons_per_atom": 0.7, "centre_eV": -3.74, "lower_mark_eV": -4.6, "upper_mark_eV": -1.3}, "Mo 4d": {"electrons_per_atom": 3.4, "centre_eV": -3.59, "lower_mark_eV": -4.7, "upper_mark_eV": -2.4}, "O 2p": {"electrons_per_atom": 4.7, "centre_eV": -1.91, "lower_mark_eV": -4.3, "upper_mark_eV": -0.4}}, "shares_within_0.3_eV_of_the_valence_band_top_percent": {"O 2p": 74, "Tl 6s": 20, "Mo 4d": 2, "Tl 6p": 1, "the rest": 3}, "shares_within_0.3_eV_of_the_conduction_band_bottom_percent": {"Mo 4d": 51, "O 2p": 27, "In 5s": 10, "In 5p": 2, "Tl 6p": 2, "the rest": 8}, "shares_of_the_highest_filled_state_percent": {"O 2p": 64, "Tl 6s": 29, "Tl 6p": 2, "Mo 4d": 1, "the rest": 4}, "shares_of_the_lowest_empty_state_percent": {"Mo 4d": 50, "O 2p": 24, "In 5s": 14, "In 5p": 1, "Tl 6p": 1, "the rest": 10}}, "ground_state": {"method": "r²SCAN", "program": "our DFT code", "energy_above_hull_meV_per_atom": 0, "magnetic_order": "none"}, "run_times": {"this_property": ["Our DFT code, r²SCAN single point with density of states (48 atoms, 45 k-points, 280-point k-mesh for the density of states): 2.0 min on 16 vCPUs (AMD EPYC)."]}}